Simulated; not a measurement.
{"film": "amorphous In–Ga–Zn oxide (In:Ga:Zn = 2:1:3)", "defect": "one H in an oxygen vacancy", "method": "Plane-wave PAW DFT in VASP 6.6.1, with the potentials In_d, Ga_d_GW, Zn, O and H, at 450 eV, in a periodic amorphous cell of about 72 metal atoms, made self-consistent at the one k-point (¼, ¼, ¼). Each run begins with a rough one in PBEsol, which in a charged cell gives a BRMIX warning, as it starts from neutral atoms. Every run is a single point at a structure that r²SCAN relaxed in our DFT code, in a cell that a learned potential had quenched. A defect's structure is a minimum from a search about one site. It needn't be the lowest there, nor its charge the stable one. The cell has one defect for about 100 O, and a uniform background cancels any charge. Its O are matched to the perfect film's by the least movement, which also names any vacant site, and a distance from the defect is from the nearest of that site and its H. r²SCAN and LAK are meta-GGAs, and HSE06 is a screened hybrid. A hyperfine coupling, as ESR or ENDOR sees it, is between the cell's one unpaired electron and a nucleus, with the atoms at rest, scalar relativity and no spin–orbit coupling. It has an isotropic (Fermi contact) part and a dipolar one, and its principal values include both. The core's polarisation is included for O, and left out for the metals. The nuclear g-factors are 5.586 for ¹H, −0.758 for ¹⁷O, 1.231 for ¹¹⁵In, 1.344 for ⁶⁹Ga and 0.350 for ⁶⁷Zn, from PySCF's table. An atom's spin is that within its own sphere, so the atoms' spins add up to less than one, and H's small sphere holds only about 37% of a neutral H atom's. The spread is the share of the atoms over which the spin lies, by the participation ratio of their spins' sizes. The pattern's standard deviation is that in field of all the ESR lines together, resolved splittings included, from the couplings of all the cell's In, Ga and H, taken as those isotopes, over all directions, at a g of 2 and in a much greater field. It isn't one line's width, and where one nucleus gives most of it, ESR may see separate lines. In, Ga and Zn count as bonded to O within 2.65, 2.35 and 2.5 Å, and to H within 2.45, 2.2 and 2.25, and H to O within 1.3.", "film's_making": "The film is modelled by 7 cubic, periodic and stoichiometric cells of 162 atoms, with no surface and no hydrogen of their own. A learned potential cooled each from a melt, at 10 K/ps from 1,900 to 700 K, at no pressure. 3 more of this film's cells were dropped for beginning to crystallise. r²SCAN relaxed the cells to zero pressure, though a cube keeps a shear stress of about 1 GPa, and aged them: it put a vacancy (neutral, and +2) or a proton at each O, or a hydride beside each metal atom, relaxed, undid that and relaxed again, and kept any form that was over 0.04 eV lower with no O–O or metal–metal bond. A wider search can still find lower ones. A sputtered or ALD film isn't made so, and its structure may differ.", "known_errors": "Such a form is almost never the stable one, and many sites have none. Of about 2,100, 99% lay over the mean of the two neighbouring charges in HSE06, and a neutral H atom by 1.7 to 3.2 eV. In eight small radicals in r²SCAN, each element's largest principal values were on average within 3% of those of PySCF with all electrons. In another, whose spin lies in a p orbital of O, r²SCAN's isotropic part there was 50% too large, and HSE06's 4%. At a Zn with spin in its d shell, the core's term that is left out can exceed the isotropic coupling. In six defects' cells in r²SCAN, four k-points moved the largest isotropic coupling by at most 3%, though in three the gap closed, so a larger cell, which wasn't tried, might not hold the electron so. LAK's and HSE06's values are at r²SCAN's structure, and would differ at their own. No second code has repeated a film.", "lab_check": "Against the largest principal values at ten nuclei, of interstitial Zn in ZnSe, H in CaF₂, muonium in MgO and the radicals ZnH, GaO and InO, HSE06's median miss was 5%, with eight within 30%, which passes our bars of 15% and three quarters. r²SCAN's was 5%, and LAK's 6%. But the only Ga and In among them, in GaO and InO, were 46 and 68% too small in HSE06, 30 and 44% in r²SCAN, and 10 and 12% in LAK. We found no measured coupling of a vacancy, or in a film.", "series": "Hyperfine couplings: single H atoms in oxygen vacancies in amorphous In–Ga–Zn oxide (In:Ga:Zn = 2:1:3)", "cell": {"name": "cell 6, site 136", "atoms_with_no_defect": "In24 Ga12 Zn36 O90", "side_Å": 12.56, "film's_density_g/cm³": 6.06}, "charge": "0", "hydrogen_is": "H on metal", "metals_about_the_vacant_site_in_the_perfect_film": "InZn3", "about_this_form": ["In r²SCAN this form's highest filled level lies over the conduction edge or within 0.3 eV of it, so in a larger cell the band may take its electrons."], "electrons": "one more than O²⁻, OH⁻, H⁻ and H₂ need", "spin's_spread": {"r²SCAN": 0.053, "LAK": 0.048, "HSE06": 0.046}, "atom_with_the_most_spin_in_its_sphere": {"r²SCAN": "Ga 30", "LAK": "Ga 30", "HSE06": "Ga 30"}, "nuclei,_which_are_any_H_and_the_atoms_with_the_most_spin_or_contact_density": [{"nucleus": "¹H of atom 161", "neighbours_(and_how_many_O_each_metal_has)": "Zn at 1.75 Å (3 O), In at 2.11 Å (5 O), Zn at 2.20 Å (4 O); nearest O at 2.74 and 2.93 Å", "spin_in_s,_p_and_d": {"r²SCAN": "0.004 0.000 0.000", "LAK": "0.003 0.000 0.000", "HSE06": "0.003 0.000 0.000"}, "isotropic_coupling_MHz": {"r²SCAN": 15.7, "LAK": 13.1, "HSE06": 11.9}, "principal_values_MHz": {"r²SCAN": [14.5, 14.7, 17.9], "LAK": [11.8, 12.0, 15.4], "HSE06": [10.6, 10.7, 14.5]}}, {"nucleus": "⁶⁹Ga of atom 30", "neighbours": "O at 1.81, 1.84 and 1.86 Å; nearest metal Zn at 2.86 Å", "from_the_defect_Å": 3.67, "in_the_perfect_film": "O at 1.80, 1.84, 1.84 and 1.89 Å; nearest metal In at 2.91 Å", "moved_from_there_Å": 0.92, "spin_in_s,_p_and_d": {"r²SCAN": "0.079 0.088 0.015", "LAK": "0.084 0.093 0.015", "HSE06": "0.084 0.093 0.018"}, "isotropic_coupling_MHz": {"r²SCAN": 1538, "LAK": 1620, "HSE06": 1617}, "principal_values_MHz": {"r²SCAN": [1474, 1479, 1659], "LAK": [1550, 1554, 1756], "HSE06": [1549, 1554, 1747]}}, {"nucleus": "¹⁷O of atom 77", "neighbours_(and_how_many_O_each_metal_has)": "Ga at 1.81 Å (3 O), In at 2.12 Å (6 O), Ga at 2.12 Å (5 O)", "from_the_defect_Å": 5.46, "in_the_perfect_film": "Ga at 1.80 Å (4 O), Ga at 2.06 Å (5 O), In at 2.09 Å (6 O)", "moved_from_there_Å": 0.09, "spin_in_s,_p_and_d": {"r²SCAN": "0.005 0.060 0.000", "LAK": "0.005 0.064 0.000", "HSE06": "0.005 0.061 0.000"}, "isotropic_coupling_MHz": {"r²SCAN": -41.7, "LAK": -44.0, "HSE06": -41.0}, "principal_values_MHz": {"r²SCAN": [-29.1, -29.7, -66.2], "LAK": [-31.8, -32.2, -68.0], "HSE06": [-27.8, -28.8, -66.4]}}, {"nucleus": "⁶⁷Zn of atom 45", "neighbours": "O at 1.92, 1.94 and 2.00 Å; nearest metal Ga at 2.86 Å", "from_the_defect_Å": 3.33, "in_the_perfect_film": "O at 1.92, 1.98, 2.04 and 2.32 Å; nearest metal Zn at 2.83 Å", "moved_from_there_Å": 0.69, "spin_in_s,_p_and_d": {"r²SCAN": "0.018 0.028 0.019", "LAK": "0.016 0.029 0.018", "HSE06": "0.021 0.030 0.017"}, "isotropic_coupling_MHz": {"r²SCAN": 79, "LAK": 69, "HSE06": 87}, "principal_values_MHz": {"r²SCAN": [69, 73, 93], "LAK": [59, 63, 85], "HSE06": [77, 81, 102]}}, {"nucleus": "¹⁷O of atom 143", "neighbours_(and_how_many_O_each_metal_has)": "Ga at 1.86 Å (3 O), Ga at 1.88 Å (4 O), In at 2.13 Å (5 O), In at 2.49 Å (5 O)", "from_the_defect_Å": 3.24, "in_the_perfect_film": "Ga at 1.85 Å (4 O), Ga at 1.89 Å (4 O), In at 2.20 Å (5 O), In at 2.50 Å (6 O)", "moved_from_there_Å": 0.06, "spin_in_s,_p_and_d": {"r²SCAN": "0.008 0.041 0.000", "LAK": "0.008 0.046 0.000", "HSE06": "0.009 0.040 0.000"}, "isotropic_coupling_MHz": {"r²SCAN": -77.0, "LAK": -78.6, "HSE06": -80.6}, "principal_values_MHz": {"r²SCAN": [-68.4, -68.6, -94.0], "LAK": [-69.8, -70.0, -96.1], "HSE06": [-71.9, -72.3, -97.8]}}, {"nucleus": "¹¹⁵In of atom 15", "neighbours": "O at 2.06, 2.09, 2.11, 2.13 and 2.17 Å; nearest metal Ga at 2.86 Å", "from_the_defect_Å": 4.71, "in_the_perfect_film": "O at 2.05, 2.09, 2.09, 2.13 and 2.20 Å; nearest metal Ga at 2.91 Å", "moved_from_there_Å": 0.09, "spin_in_s,_p_and_d": {"r²SCAN": "0.004 0.003 0.001", "LAK": "0.004 0.003 0.001", "HSE06": "0.004 0.003 0.001"}, "isotropic_coupling_MHz": {"r²SCAN": 119, "LAK": 102, "HSE06": 105}, "principal_values_MHz": {"r²SCAN": [115, 115, 126], "LAK": [98, 98, 110], "HSE06": [101, 102, 113]}}, {"nucleus": "¹¹⁵In of atom 2", "neighbours": "O at 2.08, 2.13, 2.13, 2.15, 2.16 and 2.56 Å; nearest metal Zn at 2.99 Å", "from_the_defect_Å": 4.53, "in_the_perfect_film": "O at 2.12, 2.13, 2.14, 2.16, 2.16 and 2.38 Å; nearest metal Zn at 3.00 Å", "moved_from_there_Å": 0.06, "spin_in_s,_p_and_d": {"r²SCAN": "0.003 0.003 0.001", "LAK": "0.003 0.003 0.001", "HSE06": "0.003 0.003 0.001"}, "isotropic_coupling_MHz": {"r²SCAN": 105, "LAK": 87, "HSE06": 91}, "principal_values_MHz": {"r²SCAN": [102, 102, 112], "LAK": [83, 84, 94], "HSE06": [87, 87, 97]}}], "ESR_pattern's_standard_deviation_mT": {"whole": {"r²SCAN": 65.3, "LAK": 67.2, "HSE06": 67.3}, "without_the_nucleus_that_adds_most": {"r²SCAN": 21.9, "LAK": 17.8, "HSE06": 18.7}}, "run_times": ["r²SCAN single point with spin, and hyperfine couplings, in VASP (162 atoms): 2,523 s on 16 vCPUs (AMD EPYC).", "LAK single point with spin, and hyperfine couplings, in VASP (162 atoms): 2,841 s on 16 vCPUs (AMD EPYC).", "HSE06 single point with spin, and hyperfine couplings, in VASP (162 atoms): 5,025 s on 32 vCPUs (AMD EPYC)."]}